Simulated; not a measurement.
{"formula": "MgFe4(PO4)4", "space_group": "P-1", "property": "relaxed structure and formation energy", "method": {"name": "r²SCAN+U (U = 2.5 eV on Fe)", "program": "dft", "known_error": "On oxides and halides with a U in our tests, it missed measured formation enthalpies by 0.03 eV per atom and volumes by 1% on average. Its competing phases and elements may have used any of our builds. Put on one zero, their energies agreed within 0.13 meV per atom in nine of ten, but about one magnetic run in fifty ended in another state."}, "notes": ["A learned potential took the relaxation's first steps, and DFT finished it. No distortion of lower symmetry was looked for, except any that an order of spins or orbitals brings, so the crystal may be unstable against one.", "The hull is built from a list of measured and predicted phases of these elements, in the same method. Most of those were relaxed by a learned potential and then loosely by DFT, which in a few left the potential's cell as it was.", "The energies of the metals with a U, and of O₂, F₂ and Cl₂, each have a shift that is fitted to measured formation enthalpies.", "A label such as Fe1 counts that element's sites, in the structure's order.", "The formation energy is relative to hcp Mg, Fe's fitted energy, black P (measured enthalpies usually start from red P or else from white P, which lies higher) and O₂'s fitted energy.", "In our tests on oxides, the gap in r²SCAN with a U missed measured ones by 0.5 eV on average, and was about as often too wide as too narrow.", "r²SCAN+U can choose the wrong magnetic order, or give one to a crystal that really has none."], "caution": "Some of these results are doubtful; see the notes after them.", "structure": {"cell": {"a": 5.126, "b": 8.257, "c": 8.671, "alpha": 85.71, "beta": 89.14, "gamma": 77.56}, "sites": [["Mg", "1a", 0, 0, 0], ["Fe", "2i", 0.1239, 0.635, 0.0632], ["Fe", "2i", 0.4448, 0.808, 0.5237], ["P", "2i", 0.1113, 0.1974, 0.6409], ["P", "2i", 0.4046, 0.2396, 0.1197], ["O", "2i", 0.0401, 0.172, 0.8116], ["O", "2i", 0.1409, 0.7447, 0.4564], ["O", "2i", 0.2563, 0.1022, 0.117], ["O", "2i", 0.2408, 0.3996, 0.0265], ["O", "2i", 0.2978, 0.3192, 0.6151], ["O", "2i", 0.2865, 0.0373, 0.5773], ["O", "2i", 0.315, 0.7991, 0.9541], ["O", "2i", 0.4336, 0.2933, 0.2844]], "relaxed_in": "r²SCAN+U (U = 2.5 eV on Fe)", "before_relaxation": {"source": "a calculated one from the Alexandria database", "space_group": "P-1", "cell": {"a": 5.197, "b": 8.543, "c": 8.872, "alpha": 87.33, "beta": 88.2, "gamma": 75.73}, "sites": [["Mg", "1a", 0, 0, 0], ["Fe", "2i", 0.1086, 0.6493, 0.0406], ["Fe", "2i", 0.4672, 0.8119, 0.5186], ["P", "2i", 0.0899, 0.1932, 0.6453], ["P", "2i", 0.3937, 0.2451, 0.1237], ["O", "2i", 0.0374, 0.1634, 0.8145], ["O", "2i", 0.1717, 0.7562, 0.4398], ["O", "2i", 0.2304, 0.1223, 0.1077], ["O", "2i", 0.2345, 0.4083, 0.0441], ["O", "2i", 0.2576, 0.3187, 0.6159], ["O", "2i", 0.2802, 0.0401, 0.5729], ["O", "2i", 0.3271, 0.8005, 0.9544], ["O", "2i", 0.4289, 0.2813, 0.2903]]}}, "values": {"formation_energy_eV_per_atom": -2.239, "energy_above_hull_meV_per_atom": 86, "band_gap_eV": 1.76, "gap_is_direct": false, "least_direct_gap_eV": 1.79, "density_g_per_cm3": 2.92, "volume_Å3_per_atom": 14.29, "magnetic_order": "antiferromagnetic", "kind_of_order_is_decided_in_this_method": true, "net_moment_μB_per_formula_unit": 0.0, "dimensions_of_bonding": 3, "is_polar": false, "nearest_neighbours_Å": {"P–O": 1.5, "Fe–O": 1.86, "Mg–O": 2.03}, "neighbours": {"Mg": "6 O (2 at 2.03, 2 at 2.11 and 2 at 2.12 Å) [MgO₆ octahedron, angles 79 to 101°]", "Fe1": "4 O at 1.96 to 2.12 Å [FeO₄, with angles of 82 to 155°]", "Fe2": "5 O at 1.86 to 2.20 Å", "P1 and P2": "4 O at 1.50 to 1.58 Å", "O1 and O7": "1 P at 1.53 to 1.54 Å, 1 Fe at 2.01 to 2.02 Å and 1 Mg at 2.11 to 2.12 Å", "O2, O5 and O8": "1 P at 1.52 to 1.54 Å and 1 Fe at 1.86 to 1.96 Å (P–O–Fe 99 to 144°)", "O3": "1 P at 1.50 Å and 1 Mg at 2.03 Å", "O4 and O6": "1 P at 1.56 to 1.58 Å and 2 Fe at 1.96 to 2.20 Å"}, "shortest_distances_of_other_pairs_Å": {"Mg–Fe": 2.95, "Fe–Fe": 3.07}, "lowest_mixture_of_other_formulas": [{"formula": "Fe7(PO4)6", "space_group": "P-1", "share_of_atoms": 0.74, "formation_energy_eV_per_atom": -2.199, "structure_is_from": "the Materials Project"}, {"formula": "Mg3(PO4)2", "space_group": "P2_1/c", "share_of_atoms": 0.173, "formation_energy_eV_per_atom": -2.946, "structure_is_from": "the Materials Project"}, {"formula": "Fe3(PO4)2", "space_group": "P2_1/c", "share_of_atoms": 0.087, "formation_energy_eV_per_atom": -2.156, "structure_is_from": "the Materials Project"}], "energy_above_that_mixture_meV_per_atom": 86}, "notes_on_the_results": {"notes": ["Through its 6 O, Mg shares edges with 2 Fe, and corners with 6 P. Through its 4 O, Fe1 shares edges with 1 Mg and 1 Fe, and corners with 4 P. Through its 5 O, Fe2 shares edges with 1 Fe and 1 P, and corners with 3 P. Through its 4 O, P1 shares an edge with 1 Fe, and corners with 1 Mg and 3 Fe. Through its 4 O, P2 shares corners with 2 Mg and 4 Fe.", "No other structure of this formula was found to lie lower.", "Occupations of the d shells' natural orbitals, out of 1 for each spin, with U = 2.5 eV on Fe: Fe1, majority 1.00 × 3, 0.99, 0.98 and minority 0.98, 0.12, 0.06, 0.04, 0.03; Fe2, majority 1.00, 0.99 × 4 and minority 0.24, 0.18, 0.16, 0.11, 0.10.", "The electrons with a U may settle in several states, and this is the lowest that a search found in this cell.", "The band gap is indirect, from the zone-boundary point k = (0.5, 0.5, 0) to the zone-boundary point k = (0, 0.5, 0). The least direct gap lies at Γ. Here k is in the reciprocal axes of the conventional cell."]}, "run_times": {"relaxation_and_ground_state": ["The learned potential PET-OMat, first guess at the structure, which DFT may not use (25 atoms): 16 s on 4 vCPUs (AMD EPYC).", "r²SCAN+U single point, 48 runs (spin-polarised): from 10 s (25 atoms, 16 k-points, light settings) to 97 s (25 atoms, 120 k-points) on 16 vCPUs, summing to 22 min.", "r²SCAN+U single point (25 atoms, 32 k-points, light settings): 24 s on 4 vCPUs (AMD EPYC).", "r²SCAN+U search for the lowest filling of the orbitals, 2 runs (25 atoms, 8 k-points, spin-polarised, light settings): 63 s to 3.7 min each on 4 vCPUs (AMD EPYC).", "r²SCAN+U relaxation, 4 runs (spin-polarised): from 51 s (25 atoms, 24 k-points, 10 steps) to 87 s (25 atoms, 32 k-points, 6 steps) on 16 vCPUs, summing to 4.4 min.", "r²SCAN+U single point with band energies, 2 runs (25 atoms, 120 k-points, spin-polarised): 1.9 min (bands at 51 k-points) and 1.9 min (bands at 113 k-points) on 16 vCPUs (AMD EPYC).", "Together these used 8.4 vCPU-hours."]}}